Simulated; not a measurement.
{"formula": "Ti3RhPdIn3", "space_group": "P-6", "property": "orbital make-up of the electronic states", "method": {"name": "r²SCAN, with Löwdin's projections of the states", "program": "our DFT code", "known_error": "In our tests on 61 crystals, our DFT code and VASP agreed within 0.05 eV on a centre and 1 point on a share nine times in ten, but another choice of orbitals often changes a share by 10 to 60% of itself, and typically moves a centre by 0.1 eV, or by 0.3 for an early metal's d and 0.7 for a metal's p."}, "notes": ["Our DFT code projects the states on free atoms' orbitals, made orthogonal by Löwdin's method, and our own script averages over energy, so counts and shares are approximate.", "A shell's centre is the mean energy of the middle 80% of its filled states, over all its element's atoms, and its marks are the means around their 10% and 90% points. Its count includes its share of the bonds, so a formally empty shell has one too.", "Energies are from the Fermi level, and states are counted down to −12 eV, or −17 for Ti 3d, In 5s and In 5p. A shell may have gaps between its marks, so its centre is a mean and needn't be a level. Weight in a distant band can pull a mark far out, and the centre too.", "Densities of states are of both spins, and are converged to about 5%, except beside narrow peaks and in dips. Those at the Fermi level are averaged over about 0.1 eV, so beside a steep edge they take in its tail.", "The rest of the states lies in shells that aren't named, such as most elements' outer s, or in no orbital, as between the atoms. Most metals' empty p shells aren't projected on, so their neighbours' counts and shares take in part of that weight.", "These states are calculated without spin–orbit coupling, which would split In 5p."], "values": {"filled_shells": {"Ti 3d": {"electrons_per_atom": 2.8, "centre_eV": -2.0, "lower_mark_eV": -4.7, "upper_mark_eV": -0.3}, "Rh 4d": {"electrons_per_atom": 8.3, "centre_eV": -3.51, "lower_mark_eV": -4.6, "upper_mark_eV": -2.1}, "Pd 4d": {"electrons_per_atom": 9.2, "centre_eV": -3.83, "lower_mark_eV": -4.8, "upper_mark_eV": -2.4}, "In 5s": {"electrons_per_atom": 1.1, "centre_eV": -6.21, "lower_mark_eV": -8.9, "upper_mark_eV": -2.2}, "In 5p": {"electrons_per_atom": 2.4, "centre_eV": -3.21, "lower_mark_eV": -7.0, "upper_mark_eV": -0.7}}, "states_at_the_fermi_level_per_eV_per_atom": 0.72, "mean_states_per_eV_per_atom_in_ranges_from_the_fermi_level": {"−1.5 to 0 eV": 0.62, "−0.3 to 0 eV": 0.55, "0 to 0.3 eV": 0.95, "0 to 1.5 eV": 1.2}, "shares_at_the_fermi_level_percent": {"Ti 3d": 66, "In 5p": 11, "Rh 4d": 10, "Pd 4d": 5, "In 5s": 2, "the rest": 6}, "states_at_the_fermi_level_per_eV_per_atom_of_its_element": {"Ti 3d": 1.26, "Rh 4d": 0.59, "Pd 4d": 0.26, "In 5s": 0.044, "In 5p": 0.2}}, "structure": {"cell": {"a": 7.287, "c": 3.115}, "sites": [["Ti", "3j", 0.0727, 0.3172, 0], ["Rh", "1b", 0, 0, 0.5], ["Pd", "1d", "1/3", "2/3", 0.5], ["In", "3k", 0.4321, 0.3405, 0.5]], "relaxed_in": "r²SCAN", "starting_structure": "a calculated one from the Open Quantum Materials Database"}, "ground_state": {"method": "r²SCAN", "program": "our DFT code", "energy_above_hull_meV_per_atom": 11, "magnetic_order": "none"}, "notes_on_the_results": {"notes": ["Within 1.5 eV of the Fermi level the density of states, per eV and atom and averaged over about 0.1 eV, is highest (1.82) at +1.20 eV. Within 1.5 eV of the Fermi level it is lowest (0.42) at +0.60 eV."]}, "run_times": {"this_property": ["Our DFT code, r²SCAN single point with density of states (8 atoms, 396 k-points, 2,541-point k-mesh for the density of states): 24 s on 16 vCPUs (AMD EPYC)."]}}